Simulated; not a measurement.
{"formula": "SrMgPt2Al2", "space_group": "P-3m1", "property": "electric field gradients and quadrupole couplings", "method": {"name": "r²SCAN", "program": "dft", "known_error": "These runs use's own PAW data, which differ from the ground state's."}, "notes": ["The gradients are for atoms at rest. Vzz is the tensor's principal value of largest size. A coupling is the size of eQVzz/h, for the isotope's tabulated quadrupole moment Q (Stone, IAEA, INDC(NDS)-0833, 2021).", "Spin–orbit coupling is left out, which can move the gradients at and beside Pt. In our tests it moved some heavy elements' by next to nothing, and Bi's in Bi₂Se₃ by over half.", "We haven't compared a gradient at Pt with measurement, so the known error doesn't cover it."], "caution": "Some of these results are doubtful; see the notes after them.", "structure": {"cell": {"a": 4.393, "c": 7.331}, "sites": [["Sr", "1a", 0, 0, 0], ["Mg", "1b", 0, 0, 0.5], ["Pt", "2d", "1/3", "2/3", 0.317], ["Al", "2d", "1/3", "2/3", 0.6741]], "relaxed_in": "r²SCAN", "starting_structure": "a calculated one from the Alexandria database"}, "values": {"sites": {"Sr": {"Vzz_1e21_V_per_m2": -5.52, "asymmetry": 0.0, "isotope": "87Sr", "quadrupole_coupling_size_MHz": 40.7, "highest_NQR_line_MHz": 6.78}, "Mg": {"Vzz_1e21_V_per_m2": 0.95, "asymmetry": 0.0, "isotope": "25Mg", "quadrupole_coupling_size_MHz": 4.59, "highest_NQR_line_MHz": 1.38}, "Pt": {"Vzz_1e21_V_per_m2": 14.4, "asymmetry": 0.0, "Vzz_axis": "along c (towards a neighbouring Al)"}, "Al": {"Vzz_1e21_V_per_m2": 2.4, "asymmetry": 0.0, "isotope": "27Al", "quadrupole_coupling_size_MHz": 8.51, "highest_NQR_line_MHz": 2.55}}}, "ground_state": {"method": "r²SCAN", "program": "dft", "energy_above_hull_meV_per_atom": 0, "magnetic_order": "none"}, "notes_on_the_results": {"notes": ["By Löwdin's projections in the DFT code, Pt's d orbitals hold 9.17 electrons, and dxy + dx²−y² − (dxz + dyz)/2 − dz² is −0.04, with z along the axis of Vzz. These counts move charge from anions to cations, so they compare only between sites with like neighbours, and to about 0.03 electron. A positive imbalance makes Vzz more positive, but uneven p orbitals, which aren't counted, often outweigh it.", "The gradient at Pt is what is left of large parts that cancel.", "At Sr, Mg and Al, a coarser mesh of k-points may change the gradient by up to a quarter, or by 0.04 × 10²¹ V/m² where it is small."]}, "run_times": {"this_property": ["r²SCAN single point with electric field gradients (6 atoms, 3,600 k-points): 96 s on 4 vCPUs (Intel Xeon).", "r²SCAN single point with electric field gradients on a coarser k-mesh as a check (6 atoms, 1,944 k-points): 16 s on 4 vCPUs (Intel Xeon).", "r²SCAN single point (6 atoms, 847 k-points): 12 s on 4 vCPUs (AMD EPYC).", "Together these used 8.3 vCPU-minutes."]}}